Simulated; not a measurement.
{"formula": "LiCmCl4", "space_group": "I4_1/a", "property": "electric field gradients and quadrupole couplings", "method": {"name": "r²SCAN", "program": "dft", "known_error": "In our tests on 74 crystals, none a known magnet or with a U, 83 quadrupole couplings lay typically 10% from the measured ones, but small ones can be far off, and in four salts with nearly degenerate d orbitals Fe's Mössbauer splittings were mostly 1.6 to 3 times too large."}, "notes": ["The gradients are for atoms at rest. Vzz is the tensor's principal value of largest size. A coupling is the size of eQVzz/h, for the isotope's tabulated quadrupole moment Q (Stone, IAEA, INDC(NDS)-0833, 2021).", "Spin–orbit coupling is left out, which can move the gradients at and beside Cm. In our tests it moved some heavy elements' by next to nothing, and Bi's in Bi₂Se₃ by over half.", "The gradients are those of the magnetic state, whose order, uneven filling of the orbitals or slight distortion can give a site a gradient or an asymmetry that the structure's symmetry forbids. Where it makes a site's atoms differ, the largest is given. An NQR line leaves out the hyperfine field of that order, which would split it.", "The remaining notes are on the crystal's structure and ground state.", "Nearly all the compounds of Cm from which the hull is built are copies of like elements' compounds, so a missing competing phase is likelier than usual.", "The gap of a halide in r²SCAN is typically 25 to 35% too narrow, by our tests.", "With spin–orbit coupling a gap in r²SCAN is usually too narrow, so it needn't be nearer the real one than the gap without.", "r²SCAN can choose the wrong magnetic order, or give one to a crystal that really has none."], "caution": "The crystal's structure or ground state is in some doubt; see the notes after the results.", "values": {"sites": {"Li": {"Vzz_1e21_V_per_m2": 0.086, "asymmetry": 0.0, "isotope": "7Li", "quadrupole_coupling_size_MHz": 0.084, "highest_NQR_line_MHz": 0.042}, "Cm": {"Vzz_1e21_V_per_m2": null}, "Cl": {"Vzz_1e21_V_per_m2": -6.14, "asymmetry": 0.44, "Vzz_axis": "at 78° to its shortest bond (to Li)", "isotope": "35Cl", "quadrupole_coupling_size_MHz": 12.1, "highest_NQR_line_MHz": 6.27}}}, "structure": {"origin_choice": 2, "cell": {"a": 6.513, "c": 13.341}, "sites": [["Li", "4a", 0, 0.25, 0.125], ["Cm", "4b", 0, 0.25, 0.625], ["Cl", "16f", 0.1684, 0.0307, 0.795]], "relaxed_in": "r²SCAN", "starting_structure": "a guess, made by putting other elements into another crystal's structure, with its cell estimated from like compounds, by learned potentials and a fit to DFT's volumes"}, "ground_state": {"method": "r²SCAN", "program": "dft", "energy_above_hull_meV_per_atom": 5, "magnetic_order": "ferromagnetic", "kind_of_order_is_decided_in_this_method": false}, "notes_on_the_results": {"notes": ["In 10²¹ V/m², Vzz comes out as −2.57 (asymmetry 0.00) at Cm. That isn't given as a value, since the f shell may be partly filled, and this calculation can't be relied on for which of its orbitals are filled.", "By Löwdin's projections, Cl's p orbital along the axis of Vzz holds 1.90 electrons, and the two across it 1.80 each on average. These counts move charge from anions to cations, so they compare only between sites with like neighbours, and to about 0.03 electron. In our tests an imbalance of under 0.2 electron followed the gradient poorly.", "The remaining notes are on the crystal's structure and ground state.", "The magnetic order is undecided, since the lowest states are too close to rank with confidence."]}, "run_times": {"this_property": ["r²SCAN single point with electric field gradients (12 atoms, 128 k-points, spin-polarised): 73 s on 4 vCPUs (Intel Xeon).", "r²SCAN single point (12 atoms, 128 k-points, spin-polarised): 79 s on 4 vCPUs (Intel Xeon).", "Together these used 10 vCPU-minutes."]}}